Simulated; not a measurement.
{"formula": "CrP3O9", "space_group": "P2_1/c", "property": "lattice thermal conductivity", "of": {"temperature_K": 600}, "method": {"name": "the phonons' Boltzmann equation with three-phonon, four-phonon and isotope scattering but none by spins, and wave-like tunnelling between branches, on forces from r²SCAN+U", "program": "The DFT code, and phono3py 4.13, with our own scripts for the force constants, the four-phonon rates and the isotopes' scattering", "known_error": "In our test of r²SCAN near 300 K on 44 crystals that are bonded in three dimensions, it lay typically 13% above single crystals' measured values and 50% above polycrystals', and one in ten was off by a factor of 2. None of those was a metal or a magnet, or held hydrogen. Our first tests had four-phonon rates from the quartic constants alone. With this record's method, on r²SCAN's or r²SCAN+rVV10's forces from the DFT code, 68 crystals' conductivities near 300 K lay a median of 12% above their measured values, and missed them by a factor of 1.3 on average. Most of those have no molecular ion."}, "notes": ["The conductivity is a mean over directions, for the perfect lattice as it is at 0 K, whether or not that survives to this temperature.", "The force constants were fitted to the forces in 70 randomly displaced supercells, with Born charges found by perturbation theory with PBEsol+U, on the crystal as relaxed in that, with a U of 2.8 eV on Cr.", "The forces are those of the antiferromagnetic state that was calculated, at 0 K. Heat that the spins carry is left out, and so is their scattering of phonons. That scattering would lower the lattice's part, above all where the spins are disordered. In our test at 300 K, MnF₂, MnO and MnTe, and NiO and Fe₂O₃ with a U, came out at 0.7 to 1.4 times their measured conductivities, but Cr₂O₃ at 3.4 times.", "The strongest bonds set the cubic forces' share, which says little of a loosely held atom.", "The carriers' medians are weighted by the heat that each mode carries, and that of the free path needn't be the product of the other two. These medians follow whichever modes still carry the heat, so more scattering can raise them.", "Branches are counted from the lowest at each wavevector.", "The phonons' mesh has 75 wavevectors, and a listed mode's share of the heat is that of all its equivalent wavevectors together. The modes nearest Γ also stand for the longer waves that the mesh misses, so their shares, and those of the lowest frequencies, depend on the mesh. The four-phonon rates are sampled at random, so the lifetime and share of a mode that is scattered mostly that way can be far off.", "Tunnelling between branches is in the conductivity, and is left out of the shares of the heat and of the medians.", "An element's sites are numbered in the order in which the structure lists them.", "The heat capacity and the diffusivity too are the vibrations' alone.", "Wavevectors q are in the reciprocal axes of the conventional cell.", "The remaining notes are on the crystal's structure and ground state.", "In our tests on oxides, the gap in r²SCAN with a U missed measured ones by 0.5 eV on average, and was about as often too wide as too narrow.", "r²SCAN+U can choose the wrong magnetic order, or give one to a crystal that really has none."], "caution": "The crystal's structure or ground state is in some doubt; see the notes after the results.", "values": {"conductivity_W_per_m_K": 1.7, "conductivity_by_axis_W_per_m_K": {"a": 1.5, "b": 1.6, "c": 2.0}, "isotopically_pure_conductivity_W_per_m_K": 1.7, "conductivity_in_100_nm_grains_W_per_m_K": 1.5, "conductivity_by_axis_within_one_100_nm_grain_W_per_m_K": {"a": 1.4, "b": 1.3, "c": 1.8}, "frequency_below_which_heat_is_carried_in_100_nm_grains_cm-1": {"50%": 77, "90%": 347}, "percent_of_heat_by_the_lowest_three_branches_in_100_nm_grains": 37, "lattice_thermal_diffusivity_mm2_per_s": 0.73, "isochoric_heat_capacity_MJ_per_m3_K": 2.35, "heat_carriers": {"median_free_path_nm": 4.6, "median_speed_km_per_s": 2.6, "median_lifetime_ps": 2.1, "percent_of_heat_capacity_that_carries_half_the_heat": 0.94}, "frequency_below_which_heat_is_carried_cm-1": {"50%": 61, "90%": 323}, "percent_of_heat_by_frequency_cm-1": {"0 to 100": 66, "100 to 200": 17, "200 to 300": 6, "300 to 400": 5, "400 to 500": 1, "500 to 600": 2, "over 600": 4}, "percent_of_heat_by_branch": {"1": 17, "2": 18, "3": 10, "4": 7, "5": 5, "6": 2, "7 to 156": 41}, "modes_that_carry_the_most_heat": [{"branch": 2, "at": "q = (0, 1/3, 0)", "equivalent_wavevectors": 2, "frequency_cm-1": 31, "speed_km_per_s": 4.1, "lifetime_ps": 25, "percent_of_heat": 8.5}, {"branch": 1, "at": "q = (0, 0, 1/5)", "equivalent_wavevectors": 2, "frequency_cm-1": 29, "speed_km_per_s": 3.6, "lifetime_ps": 16, "percent_of_heat": 4.5}, {"branch": 4, "at": "q = (0, 0, 1/5)", "equivalent_wavevectors": 2, "frequency_cm-1": 55, "speed_km_per_s": 5.4, "lifetime_ps": 6.7, "percent_of_heat": 4.3}, {"branch": 1, "at": "q = (0, 1/3, 0)", "equivalent_wavevectors": 2, "frequency_cm-1": 24, "speed_km_per_s": 3.2, "lifetime_ps": 19, "percent_of_heat": 4.1}, {"branch": 2, "at": "q = (0, 0, 1/5)", "equivalent_wavevectors": 2, "frequency_cm-1": 35, "speed_km_per_s": 3.9, "lifetime_ps": 12, "percent_of_heat": 4.0}, {"branch": 3, "at": "q = (0, 1/3, 1/5)", "equivalent_wavevectors": 4, "frequency_cm-1": 44, "speed_km_per_s": 3.3, "lifetime_ps": 7.6, "percent_of_heat": 3.2}, {"branch": 1, "at": "q = (1/5, 0, 0)", "equivalent_wavevectors": 2, "frequency_cm-1": 38, "speed_km_per_s": 3.4, "lifetime_ps": 8.1, "percent_of_heat": 2.9}, {"branch": 2, "at": "q = (1/5, 0, 0)", "equivalent_wavevectors": 2, "frequency_cm-1": 39, "speed_km_per_s": 3.3, "lifetime_ps": 6.9, "percent_of_heat": 2.2}], "heat_capacity_weighted_anharmonic_linewidth_percent_of_frequency": 2.9, "cubic_forces_at_classical_thermal_displacements_percent_of_harmonic": 18, "four_phonon_percent_of_heat_carrying_phonons_scattering": 21, "tunnelling_percent_of_conductivity": 37}, "structure": {"cell": {"a": 6.249, "b": 15.288, "c": 8.342, "beta": 105.94}, "sites": [["Cr", "4e", 0.1181, 0.1371, 0.376], ["P", "4e", 0.1498, 0.0444, 0.7208], ["P", "4e", 0.2067, 0.1609, 0.0161], ["P", "4e", 0.4126, 0.6127, 0.208], ["O", "4e", 0.0531, 0.0111, 0.3397], ["O", "4e", 0.0666, 0.1533, 0.1339], ["O", "4e", 0.1621, 0.0744, 0.9051], ["O", "4e", 0.1729, 0.1221, 0.6193], ["O", "4e", 0.183, 0.2377, 0.9047], ["O", "4e", 0.1976, 0.6595, 0.1442], ["O", "4e", 0.3698, 0.5138, 0.2536], ["O", "4e", 0.4339, 0.1124, 0.4002], ["O", "4e", 0.4648, 0.1518, 0.113]], "relaxed_in": "r²SCAN+U (U = 1 eV on Cr)", "starting_structure": "a measured one from the Crystallography Open Database"}, "ground_state": {"method": "r²SCAN+U", "program": "dft", "energy_above_hull_meV_per_atom": 0, "magnetic_order": "antiferromagnetic", "kind_of_order_is_decided_in_this_method": false}, "notes_on_the_results": {"notes": ["The isotopes' scattering is by Tamura's formula, with each atom's density of modes from our own sum over 6,410 wavevectors, in place of phono3py's widths.", "The four-phonon rates are our own sum of the golden rule. Beside the quartic constants, their amplitude has the cubic ones in second order, which cancel much of the quartic term where stiff bonds swing.", "Resonances, which the three-phonon rates already count, are subtracted from the four-phonon ones, and a rate that then falls below zero is set to zero.", "The mean conductivity may not be converged, since in the relaxation-time approximation it changes by 10% between a coarser mesh of phonons and this one.", "The values by direction may not be converged either, since the mesh of phonons has only 75 wavevectors.", "The value along c is rough, since in the relaxation-time approximation it changes by 29% between a coarser mesh of phonons and this one.", "The conductivity would be 20% higher without four-phonon scattering, and unchanged in the relaxation-time approximation.", "Our own correction for the longest sound waves, which phono3py's mesh samples poorly, gives 10% of the conductivity.", "The grains' walls are taken to scatter every phonon. The conductivity in grains includes 0.62 W/(m K) of tunnelling, which was calculated again with the walls' scattering added to the modes' widths. The values by axis within one grain include tunnelling.", "Tunnelling isn't calculated again for the mean values without four-phonon scattering and with one isotope of each element, but is held at 0.62 W/(m K).", "By the fitted force constants, the lowest optical mode at Γ is 54 cm⁻¹, with 63% of its kinetic energy on O (16% on O3 and 11% on O7), 23% on P and 14% on Cr; and the lowest mode of the waves that double the cell, at q = (1/2, 0, 0), is 31 cm⁻¹, with 73% of its kinetic energy on O (18% on O3 and 17% on O7) and 17% on P. Under 40 cm⁻¹ the fit can be off by tens of cm⁻¹, and can hide a weak instability. A mode can be low because its atoms are heavy, so these shares needn't show which atom is held most loosely.", "A separate calculation of its harmonic spectrum, by frozen waves, found no imaginary mode at its own wavevectors.", "The remaining notes are on the crystal's structure and ground state.", "The magnetic order is undecided, since the lowest states are too close to rank with confidence.", "The gap depends on the order: in r²SCAN+U and on the same k-points, another state, with a net moment of 3.0 μB per formula unit, has a gap that is 0.07 eV narrower."]}, "run_times": {"this_property": ["Drawing of randomly displaced supercells: 8 s on 4 vCPUs (Intel Xeon).", "r²SCAN+U single point, 5 runs (260 atoms, spin-polarised): from 4 s (1 k-point) to 5 s (2 k-points) on one H100 GPU, summing to 22 s.", "r²SCAN+U single point, 48 runs (spin-polarised): from 19 s (156 atoms, 1 k-point) to 2.8 min (260 atoms, 1 k-point) on 16 vCPUs, summing to 46 min.", "r²SCAN+U single point, 21 runs (spin-polarised): from 64 s (156 atoms, 2 k-points) to 4.2 min (208 atoms, 1 k-point) on 4 vCPUs, summing to 45 min.", "PBEsol+U single point, 2 runs (52 atoms, spin-polarised): 16 s (12 k-points) and 49 s (60 k-points) on 16 vCPUs (AMD EPYC).", "PBEsol+U relaxation (52 atoms, 12 k-points, spin-polarised, 5 steps): 42 s on 16 vCPUs (AMD EPYC).", "PBEsol+U single point with band energies, 2 runs (52 atoms, 60 k-points, spin-polarised): 96 s (bands at 46 k-points) and 2.4 min (bands at 112 k-points) on 16 vCPUs (AMD EPYC).", "PBEsol+U DFPT permittivity and Born charges with their ground state (52 atoms, 12 k-points, further k-points of its own for the field's response, spin-polarised): 9 s on one H100 GPU.", "phono3py and our own script, phonon Boltzmann transport with three-phonon scattering and randomly sampled four-phonon processes, after a fit of force constants to given forces (52 atoms, 75 three-phonon q-points): 37 min on 16 vCPUs (AMD EPYC).", "Together these used 26 vCPU-hours and 31 s of an H100."]}}